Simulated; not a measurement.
{"formula": "AcSF", "space_group": "P4/nmm", "property": "point defect", "of": {"defect": "interstitial Ac"}, "method": {"name": "r²SCAN supercell at one k-point, searched from several starting structures in PBEsol, relaxed in VASP, given its energies by single points in our DFT code, corrected for its size, and set against HSE06's band edges", "program": "VASP 6.6.1 for the supercells' structures, with our DFT code for their energies, our DFT code for the band edges and the permittivity, and pydefect 0.10.1 for the correction", "known_error": "This sort of defect wasn't checked systematically, but donors' levels deeper than 0.1 eV were 0.4 eV from measured ones on average, and anion vacancies' 0.6 eV; formation energies were 0.5 eV off for Schottky and Frenkel pairs, nearly all in halides, and a like calculation of neutral oxygen vacancies was 0.8 eV off. All those tests but the oxygen vacancies' had VASP's energies for the supercells, and not our DFT code's. The cells weren't relaxed again in our DFT code, which would usually change the energies only slightly. A capture's relaxation and emission peak are more sensitive to that."}, "notes": ["Charges from +3 to +1 were calculated, in a supercell of 48 atoms whose images lie 11.0 Å apart. There, at one mean-value k-point, away from Γ, VASP relaxed ten defect structures with PBEsol, and then, with r²SCAN, the best at each charge that the defect held. A relaxation stops, often at its first step in the second functional, once it is predicted to gain under 4 meV more in the first or 8 meV in the second, and that gain is counted. One that runs out of steps may have up to 50 meV left. The size correction (after Kumagai and Oba) uses a static permittivity of 15.4 to 15.9 by axis.", "The remaining notes are on the crystal's structure and ground state.", "The gap in r²SCAN is typically 20 to 30% too narrow, by our tests."], "caution": "Some of these results are doubtful; see the notes after them.", "values": {"host_band_gap_eV": 2.92, "stable_charges": [3, 2, 1], "further_charges_may_be_stable": true, "transition_levels": [{"charges": "+3/+2", "above_valence_band_eV": 2.58, "below_conduction_band_eV": 0.33, "kind": "electron localised at the defect"}, {"charges": "+2/+1", "above_valence_band_eV": null, "below_conduction_band_eV": null}], "formation_energy_with_fermi_level_at_valence_band_top_eV": {"+3": -1.72, "+2": 0.86, "+1": null}, "formation_energy_with_fermi_level_in_mid_gap_eV": 2.65, "growth_for_these_energies": {"favours_the_defect": "most", "chemical_potentials_from_elements_at_0_K_eV": {"Ac": -0.55}, "in_equilibrium_with": ["solid Ac₂SF₄ from Alexandria", "solid AcS (structure by analogy)"]}, "opposite_growth": {"chemical_potentials_from_elements_at_0_K_eV": {"Ac": -6.62}, "in_equilibrium_with": ["elemental S", "solid Ac₂SF₄ from Alexandria"], "adds_to_formation_energy_eV": 6.07}, "unpaired_electrons": {"+3": 0, "+2": 1}, "capture_of_a_carrier": {"charge_before": 2, "captures": "hole", "zero_phonon_line_eV": 2.58, "relaxation_energy_eV": 0.67, "mean_phonon_energy_meV": 30, "huang_rhys_factor": null, "classical_barrier_to_nonradiative_capture_eV": 1.38, "emission_peak_if_radiative_eV": 1.92, "emission_width_at_300_K_eV": 0.46}}, "structure": {"origin_choice": 2, "cell": {"a": 4.218, "c": 7.1}, "sites": [["Ac", "2c", 0.25, 0.25, 0.2299], ["S", "2c", 0.25, 0.25, 0.6566], ["F", "2a", 0.75, 0.25, 0]], "relaxed_in": "r²SCAN", "starting_structure": "a guess, made by putting other elements into another crystal's structure, and relaxing or resizing it with learned potentials"}, "ground_state": {"method": "r²SCAN", "program": "our DFT code", "energy_above_hull_meV_per_atom": 0, "magnetic_order": "none"}, "notes_on_the_results": {"notes": ["Aligned by the mean electrostatic potential, HSE06's valence-band top lies 0.46 eV below r²SCAN's, and its conduction-band bottom 0.05 eV above r²SCAN's, whose gap is 2.41 eV with the supercell's settings. These values leave out spin–orbit coupling, which narrows the ground state's gap by 0.07 eV. Unless it is said below, a deep level stays put while those edges move, so its depth changes by that edge's shift.", "The formation energies and levels are from single points in our DFT code with r²SCAN, at the same k-point, on the structures that VASP relaxed: the perfect cell's and the defect's at charges of +3, +2 and +1, and also as the trapped electron distorts it. The elements' energies are our DFT code's too, as the chemical potentials are. The structures, the spins, the orbitals that decide which states count, the band masses and the relaxation that follows a capture are VASP's. So are r²SCAN's own gap and band edges above, and the energy by which the perfect crystal traps a carrier, which therefore compares only roughly with the energies here.", "At the level (+3/+2) the electron is localised on and around one Ac (one with 4 F and 5 S neighbours). Its energy is taken from the orbital that it fills, in the distorted cell with that orbital empty, since r²SCAN would spread it out, and moves with the conduction-band bottom from r²SCAN to HSE06. The level (+2/+1) isn't given: a further electron may well be held like the one before it, but this method can't show how deeply. It isn't known whether the defect can turn negative.", "At a charge of +3, it has 4 S at 2.55 to 3.04 Å and 1 Ac at 3.06 Å, and one Ac atom has moved 1.3 Å away from it. At a charge of +2 the defect has the localised electron. 35% of its orbital is on one Ac, with 33% on another Ac nearby. The first Ac's 4 bonds to F, of 2.35 to 2.46 Å, change by between −0.01 and +0.08 Å, and its 5 bonds to S, of 2.84 to 3.97 Å, change by between −0.08 and +0.55 Å. The Ac moves 0.24 Å relative to those neighbours.", "From its element at 0 K, whatever else that would form, it costs 0.55 eV less.", "At a charge of +2 the defect can capture a hole from the valence-band top, which frees 2.58 eV. The atoms then move, by 8.2 amu^½ Å in mass-weighted distance, and give 0.67 eV to phonons, so the emission peaks at 1.92 eV. Of that relaxation, 0.30 eV is the correction for the cell's size, mostly for the ions' polarisation beyond it. The motion and its forces are only those within the cell. By the forces that set off that motion, the phonons' mean energy is 30 meV, and so the Huang–Rhys factor is 22. That makes the band 0.33 eV wide at half its height in the cold, and 0.46 eV at 300 K. The two states' parabolas cross 1.4 eV up, which is the classical barrier to capture without light. Any error in HSE06's gap passes into these energies. Stiff modes rule the phonons' mean energy, and far softer ones the atoms' motion, so that Huang–Rhys factor can't be trusted. The hole is taken from its band's edge, though by this method it first traps itself in this crystal, by 0.34 eV, which would lower the zero-phonon line by as much. In our tests in GaN, this method's emission peaks were 0.15 to 0.9 eV too low.", "These further numbers aren't settled. A state at a charge of +1 isn't counted, since this method can't put a further, loosely held electron on the same footing as the trapped first one. If it is counted, then by r²SCAN's own states, at +3, +2 and +1, without the trapped one, (+2/+1) lies 0.28 eV inside the conduction band. A carrier in a wide orbital is counted from its band edge there, and moves with it from r²SCAN to HSE06. The energy of so spread an electron depends on the cell. At its one k-point, the perfect crystal's lowest empty level lies 0.62 eV above the conduction-band bottom.", "Whether a charge more negative than +1 is stable isn't known, since that turns on an energy that this method can't give.", "These numbers aren't settled, and are only for information. With the Fermi level at the valence-band top, the formation energy came out at 3.68 eV or less at a charge of +1 and 6.58 eV or less at 0. A bound isn't a run's energy, but that of the next charge with a weakly bound carrier added.", "F₂ is taken as no richer than at 1000 K and 1 bar, and all else is at 0 K. With the Fermi level less than 0.57 eV above the valence-band top its energy is below zero, so it would form until it had pushed the Fermi level back.", "The size correction reaches 1.9 eV, so the energy at a charge of +3 is less sure. Only its likeliest places were calculated, so a lower one may have been missed. Only the nearest neighbours are listed, so longer bonds may be left out. HSE06 often makes so wide a gap too narrow, by a few tenths of an eV or, in the widest, by over 2 eV, so levels may lie further from one edge or both than is given, and one just inside the true gap may be missed. The edges' error also passes into the formation energies of charged states, and of those with a shallow or localised carrier."]}, "run_times": {"this_property": ["Our DFT code, r²SCAN single point, 6 runs: from 4 s (6 atoms, 64 k-points) to 3.8 min (49 atoms, 1 k-point, spin-polarised, charged cell) on 4 vCPUs (Intel Xeon), summing to 8.8 min.", "Our DFT code, HSE06 single point with band energies (6 atoms, 64 k-points, bands at 1 k-point): 24 s on 16 vCPUs (AMD EPYC).", "Our DFT code, r²SCAN single point with band energies, 2 runs (6 atoms, 144 k-points): 7 s (bands at 4 k-points) and 11 s (bands at 18 k-points) on 4 vCPUs (Intel Xeon).", "Our DFT code, r²SCAN DFPT Γ-point phonons, permittivity and Born charges with their ground state (6 atoms, 128 k-points, 128-point k-mesh for the field's response in a reduced basis, 864-point k-mesh for the sum of the electric susceptibility): 65 s on 16 vCPUs (Intel Xeon).", "pydefect, finite-size charge corrections, 20 runs: 2 to 4 s each on 4 vCPUs, summing to 49 s.", "Its runs, timed or not, include those on the perfect crystal, and any on an element, but not those behind its hull of competing phases."]}}